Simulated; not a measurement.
{"formula": "SrPdSn6", "space_group": "Amm2", "property": "orbital make-up of the electronic states", "method": {"name": "r²SCAN, with Löwdin's projections of the states", "program": "our DFT code", "known_error": "In our tests on 61 crystals, our DFT code and VASP agreed within 0.05 eV on a centre and 1 point on a share nine times in ten, but another choice of orbitals often changes a share by 10 to 60% of itself, and typically moves a centre by 0.1 eV, or by 0.3 for an early metal's d and 0.7 for a metal's p."}, "notes": ["Our DFT code projects the states on free atoms' orbitals, made orthogonal by Löwdin's method, and our own script averages over energy, so counts and shares are approximate.", "A shell's centre is the mean energy of the middle 80% of its filled states, over all its element's atoms, and its marks are the means around their 10% and 90% points. Its count includes its share of the bonds, so a formally empty shell has one too.", "Energies are from the Fermi level, and states are counted down to −12 eV, or −17 for Sn 5s and Sn 5p. A shell may have gaps between its marks, so its centre is a mean and needn't be a level. Weight in a distant band can pull a mark far out, and the centre too.", "Densities of states are of both spins, and are converged to about 5%, except beside narrow peaks and in dips. Those at the Fermi level are averaged over about 0.1 eV, so beside a steep edge they take in its tail.", "The rest of the states lies in shells that aren't named, such as most elements' outer s, or in no orbital, as between the atoms. Most metals' empty p shells aren't projected on, so their neighbours' counts and shares take in part of that weight.", "The empty d shell of Sr is projected on for the shares, and not for the counts.", "The d shell of Sr is wide enough to take in part of the neighbours' states, so its weight at the Fermi level can be too high.", "These states are calculated without spin–orbit coupling, which would split Sn 5p.", "The remaining notes are on the crystal's structure and ground state.", "r²SCAN puts grey tin, the reference for Sn, about 0.1 eV per atom too far below white tin, the metal (against the real difference in Mehl et al., arXiv:2010.07168). So a metal's formation energy can be about 0.1 eV too high for each Sn atom, as our fit to measured intermetallics also finds, with a wide scatter. That changes its energy above the hull only where elemental Sn is a competing phase."], "structure": {"cell": {"a": 4.316, "b": 8.711, "c": 11.441}, "sites": [["Sr", "2a", 0, 0, 0], ["Pd", "2a", 0, 0, 0.401], ["Sn", "2b", 0.5, 0, 0.2395], ["Sn", "2b", 0.5, 0, 0.757], ["Sn", "4d", 0, 0.2465, 0.7465], ["Sn", "4e", 0.5, 0.172, 0.5038]], "relaxed_in": "r²SCAN", "starting_structure": "a calculated one from the Alexandria database"}, "values": {"filled_shells": {"Pd 4d": {"electrons_per_atom": 9.3, "centre_eV": -3.42, "lower_mark_eV": -5.0, "upper_mark_eV": -2.0}, "Sn 5s": {"electrons_per_atom": 1.6, "centre_eV": -6.83, "lower_mark_eV": -9.9, "upper_mark_eV": -1.9}, "Sn 5p": {"electrons_per_atom": 2.6, "centre_eV": -2.95, "lower_mark_eV": -7.8, "upper_mark_eV": -0.6}}, "states_at_the_fermi_level_per_eV_per_atom": 0.43, "mean_states_per_eV_per_atom_in_ranges_from_the_fermi_level": {"−1.5 to 0 eV": 0.49, "−0.3 to 0 eV": 0.41, "0 to 0.3 eV": 0.47, "0 to 1.5 eV": 0.43}, "shares_at_the_fermi_level_percent": {"Sn 5p": 69, "Sn 5s": 11, "Sr 4d": 10, "Pd 4d": 5, "the rest": 5}, "states_at_the_fermi_level_per_eV_per_atom_of_its_element": {"Sr 4d": 0.35, "Pd 4d": 0.17, "Sn 5s": 0.061, "Sn 5p": 0.4}}, "ground_state": {"method": "r²SCAN", "program": "our DFT code", "energy_above_hull_meV_per_atom": 143, "magnetic_order": "none"}, "notes_on_the_results": {"notes": ["Within 1.5 eV of the Fermi level the density of states, per eV and atom and averaged over about 0.1 eV, is highest (0.58) at −1.30 eV. Within 1.5 eV of the Fermi level it is lowest (0.35) at +0.60 eV."]}, "run_times": {"this_property": ["Our DFT code, r²SCAN single point with density of states, 2 runs (8 atoms, 200 k-points, 1,500-point k-mesh for the density of states): 47 to 87 s each on 16 vCPUs (Intel Xeon).", "Of these, the runs added for the analysis of the shells (methods run: r²SCAN) used 23 vCPU-minutes.", "Of these, the runs added for the analysis of the Fermi level (methods run: r²SCAN) used 13 vCPU-minutes.", "A calculation may also rest on runs that weren't added for it."]}}